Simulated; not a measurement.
{"formula": "CaLaNi6Pd2B2", "space_group": "P6/mmm", "property": "optical response and colour of a metal", "method": {"name": "r²SCAN", "program": "dft", "known_error": "In our tests on 21 metals, its reflectance near 633 nm missed the measured one by 4 percentage points in the median, but by 19 to 28 in copper, TiN and AuAl₂, and in an earlier test by 38 in VN."}, "notes": ["The spectrum is that of independent particles, without local fields or spin–orbit coupling. The free electrons' damping isn't calculated, but taken as 0.1 eV. The transitions between bands are smeared by 0.1 eV, and their lifetimes, which would smooth peaks and dips, are left out.", "A reflectance is a flat surface's at normal incidence, and the colour is that of its mirror reflection in daylight. They and ε are means over polarisations. The film is free-standing and has that mean ε, and the sunlight is AM1.5G. The sphere is far smaller than the wavelength, and a value for a range is a mean over photon energy. The dip is the lowest clear local minimum from 390 to 750 nm, and its place is only rough.", "r²SCAN misplaces the f levels of La, so the transitions from or to them are unreliable.", "The lowest plasmon is taken as the first energy at which ε₁ rises through zero with an ε₂ under 2, or under 5 if that zero is sharp. The strongest peak of energy loss can lie far higher. Over 8 eV ε₁ often grazes zero, so the plasmon can be many eV wide, and another zero could have counted. Its energy hasn't been tested against measurement."], "structure": {"cell": {"a": 5.119, "c": 7.078}, "sites": [["Ca", "1a", 0, 0, 0], ["La", "1b", 0, 0, 0.5], ["Ni", "6i", 0.5, 0, 0.19], ["Pd", "2d", "1/3", "2/3", 0.5], ["B", "2c", "1/3", "2/3", 0]], "relaxed_in": "r²SCAN", "starting_structure": "a calculated one from the Open Quantum Materials Database"}, "values": {"unscreened_plasma_energy_of_free_electrons_eV": 3.13, "least_unscreened_plasma_energy_over_polarisations_eV": 2.28, "polarisation_of_plasmon_and_onset": "along c", "lowest_plasmon_eV": 8.84, "interband_onset_eV": null, "reflectance_percent": {"450 nm": 55, "550 nm": 57, "633 nm": 53, "650 nm": 52}, "permittivity_at_633_nm": {"ε1": 1.8, "ε2": 21}, "dip_in_reflectance": {"wavelength_nm": 660, "reflectance_percent": 52}, "interband_ε2": {"0.5 eV": 56, "0.75 eV": 47, "1 eV": 46, "1.25 eV": 40, "1.5 eV": 27, "2 eV": 21, "3 eV": 12, "5 eV": 6.6}, "colour_CIELAB": {"L*": 80, "a*": -3, "b*": 1, "C*": 3}, "sunlight_absorbed_by_an_opaque_piece_percent": 40, "daylight_through_a_10_nm_film_percent": 22, "width_of_hyperbolic_range_eV": 0.0, "absorption_of_a_small_sphere_in_water_um2_per_um3": {"400 to 700 nm": 16, "700 to 1350 nm": 5.0}, "mean_interband_ε2_from_800_to_2500_nm": 42}, "ground_state": {"method": "r²SCAN", "program": "dft", "energy_above_hull_meV_per_atom": 0, "magnetic_order": "none"}, "notes_on_the_results": {"notes": ["The free electrons' plasma energy is 3.13 eV (2.3 across c and 4.4 along c). The plasmon is given for light polarised along c, where the crystal conducts best. That polarisation's ε₁ first rises through zero at 1.73 eV, but with an ε₂ of 16 that is too damped to count as a plasmon. The lowest zero that is sharp, or has little loss, is the plasmon at 8.84 eV.", "Up to 8 eV, the mean ε₂ of the transitions between bands has a local peak of 65 at 0.4 eV. For light polarised along c, the ε₂ of the transitions between bands is already over 1 at 0.3 eV, the lowest energy that is looked at, so no onset is given. A clear window, in which it stays under 1 just above the plasmon, is looked for only where the plasmon lies under 5 eV.", "At 633 nm, depending on the polarisation, it reflects 52% across c and 55% along c, a contrast of 4 points by the unrounded values.", "The absorption of a small sphere of it in water has no strong, clear peak between 0.5 and 5 eV, but rises to 74 μm² per μm³ by 5 eV. The sphere's plasmon needs ε₁ near −3.5 and a small ε₂.", "From 0.3 eV, the lowest energy that is looked at, to 1.23 eV, ε₁ is negative for one polarisation and positive for another, and that is the widest of several such stretches. But to count as hyperbolic it has to be larger in size than ε₂ in both, and no such range is 0.05 eV wide. Within that stretch it comes nearest at 0.53 eV, where ε is 46 + 46i across c and −88 + 88i along c."]}, "run_times": {"this_property": ["r²SCAN single point with independent-particle optics (12 atoms, 486 k-points, 195 bands, k·p interpolation between the k-points): 2.2 min on 4 vCPUs (AMD EPYC)."]}}